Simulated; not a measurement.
{"formula": "Ti2O3", "space_group": "R-3c", "property": "sound speeds, the Debye temperature, and rough estimates of the thermal conductivity", "method": {"name": "Christoffel's equation for sound, starting from the crystal as relaxed in r²SCAN", "program": "VASP 6.6.1", "run_in": "r²SCAN", "by_quantity": ["Debye temperature, longitudinal speed of sound, transverse speed of sound: r²SCAN, from the elastic constants"], "in_general": "The elastic constants, from strained cells in the ground state's own method, give the speeds and the Debye temperature. Cahill's model gives the conductivity of a glass, and Slack's formula a rough one for the crystal, with no scattering calculated and the anharmonicity guessed from Poisson's ratio. In our test on 51 measured crystals, with r²SCAN's elastic constants, Slack's was typically off by a factor of 2.6, either way. The ground state's own program gives the stresses. Our own scripts fit the elastic constants to them, and apply the published formulas."}, "structure": {"cell": {"a": 5.097, "c": 13.745}, "sites": [["Ti", "12c", 0, 0, 0.156], ["O", "18e", 0.3146, 0, 0.25]], "relaxed_in": "r²SCAN", "starting_structure": "a measured one from the Crystallography Open Database"}, "values": {"longitudinal_sound_speed_of_a_polycrystal_in_km/s": 8.83, "shear_sound_speed_of_a_polycrystal_in_km/s": 4.58, "Debye_mean_of_the_sound_speeds_in_km/s": 5.12, "highest_sound_speed_in_any_direction_in_km/s": 9.09, "lowest_sound_speed_in_any_direction_in_km/s": 4.09, "acoustic_impedance_of_a_polycrystal_in_MRayl": 40.9, "Debye_temperature_from_the_elastic_constants_in_K": 701, "least_lattice_thermal_conductivity_at_300_K_by_Cahill's_model_in_W/(m_K)": 1.5, "lattice_thermal_conductivity_at_300_K_by_Slack's_formula_in_W/(m_K)": null}, "notes_on_the_results": {"notes": ["Sound, from the elastic constants by VASP's r²SCAN: in a polycrystal 8.83 km/s lengthwise and 4.58 in shear, from a bulk modulus of 231 GPa, a shear modulus of 97.3 GPa and a density of 4.63 g/cm³. Its acoustic impedance is 40.9 MRayl.", "The three waves' speeds in km/s are 8.79, 4.97 and 4.58 along a; 8.31, 4.92 and 4.92 along c. Over all directions they range from 4.09 to 9.09.", "Debye temperature: 701 K, from a mean speed of 5.12 km/s, which is over the single crystal's directions and weights the slowest waves most.", "Cahill's model gives 1.50 W/(m K) at 300 K for the conductivity that its lattice would have as a glass, which is roughly the least that it could have.", "In r²SCAN it is a metal, whose electrons carry and scatter heat, so Slack's estimate is left out."]}, "run_times": {"this_calculation": ["The learned potential PET-OMat, finite-difference Hessian to precondition DFT's relaxation, 4 runs (10 atoms): 11 to 14 s each on 4 vCPUs (AMD EPYC), summing to 48 s.", "VASP, r²SCAN relaxation in a fixed cell for the elastic constants, 4 runs (10 atoms, 11×11×11 k-mesh): from 15 min (4 steps) to 27 min (5 steps) on 32 vCPUs (AMD EPYC), summing to 89 min.", "Together these used 48 vCPU-hours."]}}